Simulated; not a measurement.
{"formula": "La3CuGeSe7", "space_group": "P6_3", "property": "point defect", "of": {"defect": "Zr on La's site"}, "method": {"name": "DD-RSH-CAM supercell at one k-point, with the atoms held where r²SCAN+rVV10 left them after a search in PBEsol, and corrected for its size", "program": "VASP 6.6.1, with our DFT code for the band gap and the permittivities, and pydefect 0.10.1 for the correction", "known_error": "Seventeen donors' levels were 0.19 eV from measured ones on average, but the six deeper than 0.1 eV were 0.4 off and the worst 1.7."}, "notes": ["Charges from +1 to −3 were calculated, in a supercell of 48 atoms whose images lie 10.7 Å apart. There, at one mean-value k-point, away from Γ, VASP relaxed 20 defect structures with PBEsol, and then, with r²SCAN+rVV10, the best at each charge that the defect held. A relaxation stops, often at its first step in the second functional, once it is predicted to gain under 4 meV more in the first or 8 meV in the second, and that gain is counted. One that runs out of steps may have up to 50 meV left. The size correction (after Kumagai and Oba) uses a static permittivity of 15.0 to 16.9 by axis.", "VASP then ran DD-RSH-CAM on six of the defect's structures and on the perfect cell, with the atoms held. Those are the states that were stable in r²SCAN or might become so, with any other spin that lay lowest in PBEsol but that neither of the two could hold, and the hybrid hasn't tested any other charge. The valence-band top is the perfect cell's highest level, moved by r²SCAN's step from its k-point to the true top, and the gap of 2.4 eV is DD-RSH-CAM's by our DFT code. DD-RSH-CAM's share of exact exchange falls from 100% at short range to 12% at long range, which is the inverse of the crystal's electronic permittivity, and is half way between at 0.4 Å. In our tests DD-RSH-CAM gives Cu₂O its measured gap, but makes those of CuCl, CuBr and CuI 0.5 to 0.8 eV too wide.", "Each charge's spin was chosen at a k-point that splits degenerate levels, and in PBEsol unless another came close there, so a higher one may be the true one. Only the nearest neighbours are listed, so longer bonds may be left out.", "The remaining notes are on the crystal's structure and ground state.", "r²SCAN+rVV10 puts Cu's and Ag's filled d levels too high, so such a compound's gap is typically 0.6 to 1.1 eV too narrow, and can close."], "caution": "Some of these results are doubtful; see the notes after them.", "structure": {"cell": {"a": 10.718, "c": 6.154}, "sites": [["La", "6c", 0.1306, 0.3562, 0], ["Cu", "2a", 0, 0, 0.0274], ["Ge", "2b", "1/3", "2/3", 0.4147], ["Se", "2b", "1/3", "2/3", 0.7924], ["Se", "6c", 0.0926, 0.2524, 0.5165], ["Se", "6c", 0.1006, 0.5797, 0.2644]], "relaxed_in": "r²SCAN+rVV10", "starting_structure": "a measured one from the Crystallography Open Database"}, "values": {"host_band_gap_eV": 2.45, "stable_charges": null, "transition_levels": [{"charges": "+1/0", "above_valence_band_eV": 1.77, "below_conduction_band_eV": 0.68}, {"charges": "0/-3", "above_valence_band_eV": null, "below_conduction_band_eV": null}]}, "ground_state": {"method": "r²SCAN+rVV10", "program": "our DFT code", "energy_above_hull_meV_per_atom": 0, "magnetic_order": "none"}, "notes_on_the_results": {"notes": ["The study in r²SCAN has these doubts. The closed shell at a charge of −1 came out unstable beside a stable open one, from whose structure it wasn't started. So a lower form or spin of it may have been missed, and its energy and levels aren't settled. The hybrid ran only on its structures, so a level beside a charge of −1 isn't settled here either.", "As the Fermi level rises through the gap, the defect's charge seems to go from +1 to 0, then −3. (+1/0) lies 1.77 eV above the valence-band top and 0.68 eV below the conduction-band bottom. (0/−3) isn't settled, and came out 2.27 eV above the valence-band top and 0.17 eV below the conduction-band bottom. It takes more than one electron at once (negative U), and there the charge −1 lies 0.24 eV higher and −2 lies 0.26 eV higher.", "Counting from the valence-band top, the study from r²SCAN+rVV10's energies, in HSE06's gap of 2.1 eV, has (+1/0) at 1.63 eV; (0/−3) at 1.82 eV. That puts (+1/0) 0.52 eV and (0/−3) 0.33 eV below HSE06's conduction-band bottom. Not all of that study's levels are settled.", "At a charge of +1, it has 8 Se at 2.72 to 3.18 Å and 1 Cu at 3.11 Å, where La had 8 Se at 2.98 to 3.32 Å and 1 Cu at 3.35 Å. At a charge of 0, with one unpaired electron and 88% of the atoms' spin on one Zr, it has 8 Se at 2.85 to 3.24 Å and 1 Cu at 3.28 Å, where La had 8 Se at 2.98 to 3.32 Å and 1 Cu at 3.35 Å. At a charge of −3, it has 8 Se at 2.76 to 3.37 Å and 1 Cu at 3.23 Å, where La had 8 Se at 2.98 to 3.32 Å and 1 Cu at 3.35 Å.", "Where Zr has a partly filled d or f shell, its levels are less sure, since its structures and spins come from semilocal functionals, and a hybrid too can misplace such a shell. Much of the conduction-band bottom lies on La, whose 4f levels r²SCAN+rVV10 misplaces, so the defect's levels are less sure than usual. That near the conduction-band bottom, and at so high a charge, (0/−3) may not lie in the gap at all, given the error of the correction for the cell's size. At a charge of −1 the extra electrons spread widely from each of the search's usual starting structures that settled in PBEsol, whose conduction band lies too low. So four distorted starting structures were relaxed again at a k-point where that band lies 0.26 eV higher. The lowest structure that kept those electrons localised was relaxed in r²SCAN+rVV10 at the usual k-point, and kept them there too."]}, "run_times": {"this_property": ["Our DFT code, r²SCAN DFPT permittivity and Born charges with their ground state (24 atoms, 45 k-points, further k-points of its own for the field's response): 56 s on 16 vCPUs (AMD EPYC).", "Our DFT code, RPA@r²SCAN dielectric matrix at one q-point with its ground state (24 atoms, 2 k-points, 2,554 empty bands, 100 eV screening cutoff): 6.0 min on 16 vCPUs (Intel Xeon).", "Our DFT code, DD-RSH-CAM single point (24 atoms, 36 k-points): 4.4 min on 32 vCPUs (AMD EPYC).", "Our DFT code, DD-RSH-CAM's screened stand-in single point with band energies (24 atoms, 36 k-points, bands at 4 k-points): 7.6 min on 32 vCPUs (AMD EPYC).", "Our DFT code, r²SCAN single point (24 atoms, 36 k-points): 44 s on 4 vCPUs (AMD EPYC).", "Our DFT code, r²SCAN single point (24 atoms, 96 k-points): 24 s on 16 vCPUs (AMD EPYC).", "Our DFT code, r²SCAN single point with band energies, 2 runs (24 atoms, 36 k-points): 26 s (bands at 18 k-points) and 40 s (bands at 38 k-points) on 16 vCPUs (AMD EPYC).", "Our DFT code, HSE06 single point with band energies (24 atoms, 36 k-points, bands at 4 k-points): 9.7 min on 32 vCPUs (AMD EPYC).", "Our DFT code, r²SCAN single point with band energies (24 atoms, 45 k-points, bands at 4 k-points): 46 s on 4 vCPUs (AMD EPYC).", "Our DFT code, r²SCAN DFPT Γ-point phonons, permittivity and Born charges with their ground state (24 atoms, 45 k-points, further k-points of its own for the field's response): 3.2 min on 16 vCPUs (AMD EPYC).", "pydefect, finite-size charge corrections, 29 runs: 1 to 3 s each on 4 vCPUs (AMD EPYC), summing to 63 s.", "Its runs, timed or not, include those on the perfect crystal, and the semilocal search for the defect's structures."]}}